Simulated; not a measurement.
{"formula": "Zr2Cu2P3", "space_group": "C2/m", "property": "optical response and colour of a metal", "method": {"name": "r²SCAN", "program": "dft", "known_error": "In our tests on 21 metals, its reflectance near 633 nm missed the measured one by 4 percentage points in the median, but by 19 to 28 in copper, TiN and AuAl₂, and in an earlier test by 38 in VN."}, "notes": ["The spectrum is that of independent particles, without local fields or spin–orbit coupling. The free electrons' damping isn't calculated, but taken as 0.1 eV. The transitions between bands are smeared by 0.1 eV, and their lifetimes, which would smooth peaks and dips, are left out.", "A reflectance is a flat surface's at normal incidence, and the colour is that of its mirror reflection in daylight. They and ε are means over polarisations. The film is free-standing and has that mean ε, and the sunlight is AM1.5G. The sphere is far smaller than the wavelength, and a value for a range is a mean over photon energy.", "r²SCAN puts the filled d bands of Cu too high, so any transitions from them begin too low, in a true metal by some tenths of an eV.", "The lowest plasmon is taken as the first energy at which ε₁ rises through zero with an ε₂ under 2, or under 5 if that zero is sharp. The strongest peak of energy loss can lie far higher. Over 8 eV ε₁ often grazes zero, so the plasmon can be many eV wide, and another zero could have counted. Its energy hasn't been tested against measurement."], "values": {"unscreened_plasma_energy_of_free_electrons_eV": 2.43, "least_unscreened_plasma_energy_over_polarisations_eV": 2.2, "polarisation_of_plasmon_and_onset": "in the direction in which the crystal conducts best", "lowest_plasmon_eV": 19.05, "interband_onset_eV": null, "reflectance_percent": {"450 nm": 44, "550 nm": 46, "633 nm": 47, "650 nm": 47}, "permittivity_at_633_nm": {"ε1": 6.5, "ε2": 18}, "interband_ε2": {"0.5 eV": 50, "0.75 eV": 25, "1 eV": 25, "1.25 eV": 22, "1.5 eV": 22, "2 eV": 18, "3 eV": 16, "5 eV": 9.9}, "colour_CIELAB": {"L*": 74, "a*": 0, "b*": 1, "C*": 2}, "sunlight_absorbed_by_an_opaque_piece_percent": 50, "daylight_through_a_10_nm_film_percent": 27, "width_of_hyperbolic_range_eV": 0.0, "absorption_of_a_small_sphere_in_water_um2_per_um3": {"400 to 700 nm": 12, "700 to 1350 nm": 5.3}, "mean_interband_ε2_from_800_to_2500_nm": 26}, "structure": {"cell": {"a": 13.503, "b": 3.671, "c": 10.567, "beta": 121.83}, "sites": [["Zr", "4i", 0.0961, 0, 0.4529], ["Zr", "4i", 0.2383, 0, 0.8427], ["Cu", "4i", 0.0917, 0, 0.1702], ["Cu", "4i", 0.4533, 0, 0.1818], ["P", "4i", 0.1149, 0, 0.9724], ["P", "4i", 0.3313, 0, 0.6735], ["P", "4i", 0.4029, 0, 0.3569]], "relaxed_in": "r²SCAN", "starting_structure": "a calculated one from the Alexandria database"}, "ground_state": {"method": "r²SCAN", "program": "dft", "energy_above_hull_meV_per_atom": 79, "magnetic_order": "none"}, "notes_on_the_results": {"notes": ["The free electrons' plasma energy is 2.43 eV (2.6 at 17° from c, 2.5 at 49° from a and 2.2 along b). The plasmon is given for light polarised in the direction in which the crystal conducts best. That polarisation's ε₁ first rises through zero at 0.80 eV, but with an ε₂ of 31 that is too damped to count as a plasmon. The lowest zero that is sharp, or has little loss, is the plasmon at 19.05 eV.", "For light polarised in the direction in which the crystal conducts best, the ε₂ of the transitions between bands is already over 1 at 0.3 eV, the lowest energy that is looked at, so no onset is given. A clear window, in which it stays under 1 just above the plasmon, is looked for only where the plasmon lies under 5 eV.", "At 633 nm, depending on the polarisation, the reflectance runs from 45 to 50%, a contrast of 5 points.", "The absorption of a small sphere of it in water has no strong, clear peak between 0.5 and 5 eV, but rises to 47 μm² per μm³ by 5 eV. The sphere's plasmon needs ε₁ near −3.5 and a small ε₂.", "From 4.85 eV to 5.66 eV, ε₁ is negative for one polarisation and positive for another, and that is the widest of several such stretches. But to count as hyperbolic it has to be larger in size than ε₂ in both, and no such range is 0.05 eV wide. Within that stretch it comes nearest at 5.20 eV, where ε is −0.88 + 9.7i at 57° from c and 0.85 + 9.5i along b."]}, "run_times": {"this_property": ["r²SCAN single point with independent-particle optics (14 atoms, 288 k-points, 165 bands, k·p interpolation between the k-points): 66 s on 16 vCPUs (AMD EPYC)."]}}